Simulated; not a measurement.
{"material": "amorphous SiO₂/largely crystalline HfO₂ with an oxide layer of 75% Ba and 25% Ge", "family": "dipole layers between amorphous silica and largely crystalline hafnia", "design": {"dopant": "Ba", "codopant": "Ge", "share": 25}, "added_cations_1e14_per_cm2": {"Ba": 5.44, "Ge": 1.81}, "method": "Learned potentials made this structure. NEP89 quenched the two films, and PET-MAD relaxed them, and then, with every mass set to 25 u, melted the middle of the stack at 5000 K, held it at 3200 K for 4.5 ps, cooled it to 1400 K in 9 ps and then to 100 K, and relaxed it. r²SCAN at 500 eV (PAW, Γ point, dipole correction) then relaxed it for up to 12 steps, towards 0.12 eV/Å. Atoms tagged 0 stayed where the potentials put them, and those tagged 2 moved as one body. The undoped stacks' and crystalline oxides' values were calculated beforehand in the DFT code, with the same PAW files. A threshold shift is the vacuum step of a blank, which is the same stack with a layer of HfO₂, less this stack's.", "check_against_measurements": "This method missed its check: for six elements, differences between mean shifts were 0.32 V off, where 0.25 was allowed and predicting no change gives 0.44. That supports a large change's direction, and not its size. The other quantities are unchecked. No measured shift was compared for Ba. No measured shift was compared for Ge.", "limits": "There is no silicon channel, gate metal or fixed charge, and the layer was put at the interface by hand. The potentials have no explicit long-range electrostatics. PET-MAD's energies favour large dipoles more than r²SCAN's do, so it probably exaggerates differences between layers. The slab's free faces can set its gap. The melt's height is fixed by an assumed volume for each oxide, which the added thickness mostly repeats.", "note": "This is one small glass. Its step scatters from glass to glass by 0.6 to 1.2 V, depending on the layer, so only the mean of many is a prediction. A state's shares are as the DFT code divides it among the atoms, and another division would give other shares.", "zero_of_the_shifts": "The blank only adds HfO₂ to HfO₂, which should shift nothing, yet its vacuum step lies 0.26 ± 0.05 V from that of the stack with no layer, for an unknown cause. So the zero of these shifts is unsure by about that much, and those from the blank were mostly more negative than the measured ones.", "threshold_shift_of_all_cells_V": {"mean": -1.152, "standard_error": 0.093, "cells": 126, "mean_from_the_stack_with_no_layer": -0.889}, "r2SCAN": {"vacuum_step_hafnia_less_silica_eV": -0.688, "slab_gap_eV": 4.222, "highest_filled_state_shares": {"Si": 0.0, "O": 0.95, "Hf": 0.05, "Ba": 0.0, "Ge": 0.0}, "lowest_empty_state_shares": {"Si": 0.09, "O": 0.66, "Hf": 0.05, "Ba": 0.16, "Ge": 0.04}, "threshold_shift_V": -1.244, "largest_force_left_eV_per_angstrom": 0.094, "dopants": {"Ba": {"effective_coordination_number": 5.51, "oxygen_bond_angstrom": 2.751, "share_of_its_oxygens_on_Si": 0.63, "share_of_its_oxygens_on_Hf": 0.41}, "Ge": {"effective_coordination_number": 3.93, "oxygen_bond_angstrom": 1.76, "share_of_its_oxygens_on_Si": 0.5, "share_of_its_oxygens_on_Hf": 0.25}}, "Si_O_Si_bridges": 41, "oxygens_on_one_Si": 14, "O_O_bonds": 0}, "structure_from_the_learned_potentials": {"cell_angstrom": [10.5, 10.5, 30.0], "elements": "Si O O O O Si Si O O O Si O Si O O Si Si O Si Si O O O O O O O Si O O Si O O O O O O O Si O Si Si O O Si O Si O O O O Si O O O O Si O O O Si O O Si O O Si O O Si Si Si O Hf Hf O O O O O O O O Hf O Hf O O O O O Hf O Hf O Hf O O O O O Hf Hf O O Hf Hf O O O O O Hf Hf O O O O Hf Hf O O O O Hf Hf O O O O Hf Hf O O Hf Hf O Hf Hf O O O Hf O Ba Ba O Ba O Ge O O O O Ba O O O Ba Ba Ge O", "tags": "000001011011011100101010101100101100001101100101011011011110000110100100221222121111112221212121122121112212111222111122122112111222222112212211111111111111111111", "positions_angstrom": [[2.89, 8.423, 5.982], [7.888, 6.806, 6.33], [8.286, 2.009, 7.308], [9.665, 8.575, 5.834], [4.387, 8.602, 5.407], [1.432, 8.264, 11.674], [6.776, 9.222, 8.863], [4.101, 3.094, 10.172], [1.678, 2.367, 16.954], [8.072, 8.752, 8.0], [8.111, 8.074, 15.724], [10.127, 3.622, 9.499], [1.938, 3.24, 7.049], [6.927, 0.036, 9.821], [7.066, 6.373, 19.27], [9.316, 4.913, 9.903], [1.843, 8.073, 8.523], [3.144, 2.26, 6.569], [7.786, 2.911, 11.541], [1.388, 6.0, 6.524], [6.431, 2.356, 10.782], [4.971, 0.527, 5.817], [2.65, 8.994, 12.441], [1.742, 9.541, 5.625], [8.102, 4.438, 10.896], [8.966, 5.626, 8.518], [10.293, 5.819, 10.844], [3.284, 2.168, 16.94], [0.643, 9.047, 7.982], [0.4, 2.81, 6.745], [10.397, 2.174, 10.145], [2.182, 4.626, 6.286], [4.99, 9.822, 11.578], [8.758, 7.54, 17.124], [7.006, 9.18, 5.572], [5.868, 2.868, 6.261], [1.496, 6.551, 8.055], [10.315, 5.756, 6.226], [4.05, 9.627, 12.864], [6.554, 8.238, 10.175], [8.16, 8.385, 6.405], [2.595, 0.971, 14.516], [7.385, 0.91, 18.738], [10.125, 0.452, 6.354], [8.85, 5.644, 6.895], [1.429, 2.166, 10.741], [0.329, 9.528, 6.444], [1.925, 8.162, 10.112], [4.987, 1.571, 8.32], [9.171, 1.98, 11.214], [1.437, 4.925, 15.544], [9.874, 1.693, 7.326], [0.011, 8.798, 12.075], [1.605, 6.751, 12.392], [2.157, 7.042, 5.547], [7.524, 9.577, 12.387], [6.542, 9.64, 11.176], [2.251, 4.638, 11.016], [4.669, 8.747, 14.092], [5.635, 9.435, 7.737], [4.702, 1.822, 6.728], [6.578, 3.609, 8.623], [3.113, 8.473, 7.599], [1.049, 5.351, 11.834], [1.401, 10.456, 14.672], [1.97, 3.516, 8.634], [2.485, 3.306, 10.134], [10.328, 1.296, 8.811], [8.047, 4.34, 6.431], [5.527, 2.625, 9.464], [7.188, 3.207, 7.153], [5.518, 9.542, 6.123], [3.485, 2.136, 22.766], [10.484, 0.665, 24.159], [1.864, 7.628, 19.174], [6.98, 2.135, 22.77], [5.229, 4.622, 24.536], [5.235, 7.064, 24.586], [5.224, 8.74, 20.988], [5.236, 9.872, 24.532], [1.791, 6.06, 20.458], [1.516, 6.727, 17.419], [6.785, 8.868, 18.892], [3.593, 10.243, 20.479], [3.565, 8.83, 18.966], [0.131, 4.776, 20.518], [10.481, 4.663, 22.579], [10.479, 7.386, 22.773], [10.489, 9.914, 22.574], [8.723, 3.685, 20.966], [1.737, 9.869, 24.53], [2.929, 5.269, 16.986], [3.482, 4.664, 22.58], [3.523, 4.802, 20.395], [10.482, 2.138, 22.772], [5.304, 7.464, 19.452], [1.741, 8.802, 20.954], [3.482, 7.384, 22.776], [8.73, 4.623, 24.534], [9.669, 6.134, 19.528], [6.987, 7.382, 22.767], [1.594, 2.264, 19.032], [0.043, 10.149, 20.451], [3.53, 1.466, 18.399], [1.736, 1.811, 24.582], [3.485, 0.665, 24.157], [8.646, 7.748, 19.088], [8.728, 7.067, 24.593], [6.483, 7.652, 15.849], [7.478, 3.691, 18.736], [4.056, 3.523, 16.416], [3.488, 9.909, 22.575], [6.983, 5.916, 24.163], [8.731, 3.253, 23.061], [8.715, 8.804, 20.86], [5.83, 6.059, 13.516], [10.411, 3.554, 18.925], [9.891, 2.933, 15.09], [6.981, 0.667, 24.161], [8.732, 8.502, 23.058], [5.172, 3.548, 20.815], [1.73, 4.619, 24.534], [8.736, 9.876, 24.526], [1.852, 0.78, 20.462], [6.831, 4.642, 20.379], [1.732, 8.5, 23.058], [8.752, 0.866, 20.907], [2.719, 4.053, 18.669], [5.252, 0.741, 20.532], [5.23, 1.816, 24.589], [5.231, 3.255, 23.061], [5.235, 8.501, 23.06], [1.726, 7.061, 24.588], [6.983, 9.912, 22.578], [10.478, 5.915, 24.164], [6.979, 10.298, 20.437], [1.771, 3.457, 20.915], [1.733, 3.253, 23.059], [3.479, 5.914, 24.166], [5.148, 6.023, 20.815], [8.73, 1.815, 24.588], [6.984, 4.66, 22.579], [8.747, 2.197, 19.377], [2.215, 2.525, 14.087], [5.039, 3.577, 13.768], [1.126, 7.848, 15.022], [7.447, 2.889, 13.074], [5.994, 10.432, 16.877], [3.834, 6.258, 18.656], [5.229, 7.143, 14.699], [8.97, 7.228, 14.65], [10.395, 1.033, 18.916], [0.467, 4.404, 12.978], [8.141, 9.67, 15.591], [9.35, 0.561, 13.767], [3.663, 1.036, 15.796], [0.094, 8.71, 18.979], [3.738, 0.637, 13.367], [8.217, 7.073, 12.295], [9.271, 4.865, 16.884], [0.862, 3.592, 14.562], [3.92, 6.455, 15.636]]}, "structure_after_r2SCAN": {"cell_angstrom": [10.5, 10.5, 30.0], "elements": "Si O O O O Si Si O O O Si O Si O O Si Si O Si Si O O O O O O O Si O O Si O O O O O O O Si O Si Si O O Si O Si O O O O Si O O O O Si O O O Si O O Si O O Si O O Si Si Si O Hf Hf O O O O O O O O Hf O Hf O O O O O Hf O Hf O Hf O O O O O Hf Hf O O Hf Hf O O O O O Hf Hf O O O O Hf Hf O O O O Hf Hf O O O O Hf Hf O O Hf Hf O Hf Hf O O O Hf O Ba Ba O Ba O Ge O O O O Ba O O O Ba Ba Ge O", "tags": "000001011011011100101010101100101100001101100101011011011110000110100100221222121111112221212121122121112212111222111122122112111222222112212211111111111111111111", "positions_angstrom": [[2.89, 8.423, 5.982], [7.888, 6.806, 6.33], [8.286, 2.009, 7.308], [9.665, 8.575, 5.834], [4.387, 8.602, 5.407], [1.613, 8.412, 11.644], [6.776, 9.222, 8.863], [4.101, 3.118, 10.156], [1.877, 3.0, 16.916], [8.072, 8.752, 8.0], [8.247, 8.705, 15.763], [10.144, 3.658, 9.505], [1.938, 3.24, 7.049], [6.999, 0.116, 9.699], [7.393, 7.033, 19.365], [9.353, 4.962, 9.918], [1.843, 8.073, 8.523], [3.144, 2.26, 6.569], [7.788, 2.997, 11.534], [1.388, 6.0, 6.524], [6.445, 2.401, 10.788], [4.971, 0.527, 5.817], [2.815, 9.167, 12.431], [1.742, 9.541, 5.625], [8.128, 4.51, 10.898], [8.966, 5.626, 8.518], [10.352, 5.904, 10.805], [3.465, 2.726, 16.816], [0.643, 9.047, 7.982], [0.4, 2.81, 6.745], [10.395, 2.201, 10.138], [2.182, 4.626, 6.286], [5.079, 10.172, 11.527], [8.975, 8.179, 17.129], [7.006, 9.18, 5.572], [5.868, 2.868, 6.261], [1.496, 6.551, 8.055], [10.315, 5.756, 6.226], [4.139, 9.99, 12.817], [6.553, 8.37, 10.251], [8.16, 8.385, 6.405], [2.685, 1.419, 14.441], [7.692, 1.544, 18.763], [10.125, 0.452, 6.354], [8.85, 5.644, 6.895], [1.426, 2.186, 10.744], [0.329, 9.528, 6.444], [2.068, 8.256, 10.082], [4.987, 1.571, 8.32], [9.167, 2.056, 11.215], [1.619, 5.445, 15.552], [9.874, 1.693, 7.326], [0.195, 8.962, 12.023], [1.775, 6.887, 12.298], [2.157, 7.042, 5.547], [7.633, 9.866, 12.322], [6.616, 9.866, 11.138], [2.244, 4.661, 11.025], [4.834, 9.234, 14.08], [5.635, 9.435, 7.737], [4.702, 1.822, 6.728], [6.578, 3.609, 8.623], [3.113, 8.473, 7.599], [1.106, 5.498, 11.826], [1.497, 10.906, 14.666], [1.97, 3.516, 8.634], [2.483, 3.326, 10.144], [10.328, 1.296, 8.811], [8.047, 4.34, 6.431], [5.529, 2.63, 9.467], [7.188, 3.207, 7.153], [5.518, 9.542, 6.123], [3.773, 2.815, 22.789], [10.772, 1.345, 24.182], [2.11, 8.257, 19.176], [7.268, 2.814, 22.793], [5.517, 5.302, 24.559], [5.523, 7.743, 24.61], [5.504, 9.379, 21.002], [5.524, 10.552, 24.555], [2.105, 6.695, 20.449], [1.786, 7.311, 17.43], [7.061, 9.507, 18.919], [3.872, 10.834, 20.509], [3.834, 9.425, 18.975], [0.424, 5.428, 20.533], [10.769, 5.342, 22.602], [10.767, 8.066, 22.796], [10.777, 10.594, 22.598], [9.021, 4.361, 20.982], [2.025, 10.549, 24.553], [3.168, 5.844, 16.992], [3.77, 5.343, 22.603], [3.822, 5.432, 20.401], [10.77, 2.817, 22.796], [5.59, 8.082, 19.463], [2.019, 9.444, 20.962], [3.77, 8.064, 22.799], [9.018, 5.302, 24.557], [10.022, 6.82, 19.522], [7.274, 8.062, 22.79], [1.891, 2.894, 19.029], [0.332, 10.805, 20.473], [3.764, 2.037, 18.264], [2.024, 2.49, 24.605], [3.773, 1.344, 24.18], [8.942, 8.412, 19.101], [9.016, 7.746, 24.617], [6.658, 8.173, 15.899], [7.758, 4.348, 18.772], [4.25, 4.068, 16.294], [3.776, 10.588, 22.598], [7.271, 6.596, 24.186], [9.019, 3.932, 23.084], [9.01, 9.473, 20.869], [6.09, 6.556, 13.562], [10.715, 4.206, 18.943], [9.997, 3.441, 15.266], [7.269, 1.347, 24.184], [9.02, 9.182, 23.081], [5.466, 4.194, 20.843], [2.018, 5.298, 24.558], [9.024, 10.555, 24.55], [2.165, 1.424, 20.453], [7.121, 5.291, 20.416], [2.02, 9.18, 23.081], [9.032, 1.54, 20.945], [3.041, 4.638, 18.671], [5.51, 1.365, 20.466], [5.518, 2.495, 24.612], [5.519, 3.934, 23.084], [5.523, 9.18, 23.083], [2.014, 7.741, 24.611], [7.271, 10.592, 22.601], [10.766, 6.594, 24.187], [7.261, 10.947, 20.458], [2.058, 4.11, 20.92], [2.021, 3.932, 23.082], [3.767, 6.594, 24.189], [5.418, 6.673, 20.835], [9.018, 2.495, 24.611], [7.271, 5.34, 22.602], [9.037, 2.839, 19.404], [2.287, 2.976, 14.059], [5.115, 4.129, 13.721], [1.297, 8.288, 14.96], [7.46, 3.028, 13.073], [6.109, 11.093, 17.027], [4.172, 6.837, 18.613], [5.449, 7.668, 14.704], [9.12, 7.961, 14.63], [10.683, 1.681, 18.948], [0.485, 4.726, 13.073], [8.164, 10.3, 15.673], [9.435, 1.024, 13.864], [3.793, 1.568, 15.676], [0.378, 9.383, 18.982], [3.713, 0.999, 13.229], [8.454, 7.423, 12.305], [9.481, 5.504, 16.976], [0.986, 4.04, 14.702], [4.116, 6.967, 15.588]]}, "run_times": ["melt and quench of 2 cells with the learned potential PET-MAD, 64 runs (162 atoms): 2,371 to 5,927 s each on 4 vCPUs (AMD EPYC, Intel Xeon).", "r²SCAN relaxation, 126 runs (162 atoms): 121 to 983 s each on 16 vCPUs (AMD EPYC, Intel Xeon).", "HSE06 single point, 4 runs (162 atoms): 377 to 1,024 s each on 16 vCPUs (AMD EPYC, Intel Xeon).", "r²SCAN relaxation (162 atoms): 635 s on 16 vCPUs (AMD EPYC)."]}